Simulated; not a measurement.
{"formula": "Ru2Ge3", "space_group": "Pbcn", "property": "spin–orbit splittings at the band edges", "method": {"name": "r²SCAN with spin–orbit coupling", "program": "dft", "known_error": "In our tests on 11 semiconductors with no atom heavier than tellurium, r²SCAN's split-off energies were typically 5% under the measured ones (in Carrier and Wei, arXiv:cond-mat/0403409), while its gaps are usually too narrow, and its spin splittings have had only one test against measurement (Sakano et al., arXiv:1205.3005)."}, "notes": ["The bands, and so the gap, were made self-consistent with spin–orbit coupling, with no atom moved.", "The crystal has an inversion, which with time reversal keeps every level twofold, so no band's spins are split.", "The remaining notes are on the crystal's structure and ground state.", "In an intermetallic compound, boride, carbide or silicide of a transition metal, the gap in r²SCAN can be too wide as well as too narrow."], "structure": {"cell": {"a": 11.462, "b": 9.248, "c": 5.726}, "sites": [["Ru", "4c", 0, 0.0434, 0.25], ["Ru", "4c", 0, 0.5741, 0.25], ["Ru", "8d", 0.2462, 0.1877, 0.2414], ["Ge", "8d", 0.074, 0.2158, 0.9591], ["Ge", "8d", 0.1344, 0.3989, 0.4025], ["Ge", "8d", 0.1749, 0.0666, 0.5878]], "relaxed_in": "r²SCAN", "starting_structure": "a calculated one from the Materials Project"}, "values": {"r²SCAN_gap_without_the_coupling_eV": 0.53, "r²SCAN_gap_with_the_coupling_eV": 0.53, "valence_top_at": "Γ", "conduction_bottom_at": "Γ", "valence_spin_splitting_meV": 0, "valence_spin_splitting_coefficient_α_eV_Å": 0, "conduction_spin_splitting_meV": 0, "conduction_spin_splitting_coefficient_α_eV_Å": 0}, "measured": ["Measured: band gap 0.52 eV (orthorhombic, resistivity vs temperature).", "Measured: band gap 0.52 eV (low-temperature, thermal gap)."], "ground_state": {"method": "r²SCAN", "program": "dft", "energy_above_hull_meV_per_atom": 0, "magnetic_order": "none"}, "notes_on_the_results": {"notes": ["Without the coupling, neither edge is a threefold level that lies clear of the other bands, so no split-off energy is given."]}, "run_times": {"this_property": ["r²SCAN+SOC single point with band energies (40 atoms, 45 k-points, with a search for the band edges over many further k-points): 84 s on 16 vCPUs (AMD EPYC)."]}}